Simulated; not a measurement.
{"formula": "Rb3Ag2ZnF9", "space_group": "P-3m1", "property": "refractive index and optical absorption", "method": {"name": "r²SCAN by independent particles, moved to HSE06's gap, without excitons, local fields, phonons or spin–orbit coupling", "program": "dft", "known_error": "We have no test on magnets, and in our tests on 54 other crystals with direct gaps over 1.2 eV, it missed the refractive index measured below the gap by 3% on average."}, "notes": ["The onsets share the error of HSE06's gap. We have no test on such magnets, and in our tests on 44 magnetic insulators of 3d metals HSE06 missed the measured gap by 0.7 eV on average.", "The remaining notes are on the crystal's structure and ground state.", "r²SCAN can choose the wrong magnetic order, or give one to a crystal that really has none."], "caution": "Some of these results are doubtful; see the notes after them.", "structure": {"cell": {"a": 6.039, "c": 7.406}, "sites": [["Rb", "1a", 0, 0, 0], ["Rb", "2d", "1/3", "2/3", 0.3354], ["Ag", "2d", "1/3", "2/3", 0.8253], ["Zn", "1b", 0, 0, 0.5], ["F", "3e", 0.5, 0, 0], ["F", "6i", 0.1575, 0.8425, 0.6568]], "relaxed_in": "r²SCAN", "starting_structure": "a calculated one from the Alexandria database"}, "values": {"refractive_index_at_long_wavelengths": 3.83, "electronic_permittivity": 14.7, "refractive_index_at_589_nm": 0.32, "refractive_index_at_589_nm_by_polarisation": {"across c": 0.18, "along c": 0.53}, "birefringence_at_long_wavelengths": 0.896, "birefringence_at_589_nm": 0.345, "abbe_number": null, "onset_of_direct_absorption_at_1_per_μm_eV": 0.5, "onset_above_band_gap_eV": 0.13, "onset_of_direct_absorption_at_10_per_μm_eV": 0.73, "direct_absorption_at_589_nm_per_μm": 31, "efficiency_of_an_ideal_solar_cell_0.5_μm_thick_by_direct_absorption_percent": 8.3}, "ground_state": {"method": "r²SCAN", "program": "dft", "energy_above_hull_meV_per_atom": 9, "magnetic_order": "antiferromagnetic"}, "notes_on_the_results": {"notes": ["Every transition is moved up by 0.35 eV, which makes the least direct gap 0.50 eV, as in HSE06. The band gap in HSE06 is 0.37 eV, and without phonons nothing is absorbed between the two.", "The transition across r²SCAN's least direct gap is weak: its Kane energy 2|p|²/m is 0.25 eV, as a mean over polarisations (0.16 across c and 0.42 along c). No transition at that point up to 3.0 eV higher has a mean Kane energy of 1 eV.", "Some polarisation reaches 1 per μm at 0.50 eV, and at 0.62 eV all of them do, a spread of 0.12 eV.", "Up to 8 eV, the mean ε₂, smoothed by 0.1 eV, has peaks of 27 at 0.9 eV and 0.50 at 3.2 eV.", "Light of 589 nm lies above the direct gap, so the index there is the real part of a complex one, which we haven't tested and which can change fast with the wavelength. The mean index doesn't rise from 656 nm to 486, where it is 0.43 and 0.20, so it has no Abbe number.", "Sunlight (AM1.5G) offers 67.2 mA/cm² above the band gap of 0.37 eV, of which a film 500 nm thick on a mirror, with no reflection at its front, absorbs 66.5 by direct transitions. With only the radiative loss of a perfect absorber with that gap, a film's efficiency would be 8.3%. That is as uncertain as the absorption near the edge.", "The shift exceeds the gap that it corrects, so the strength of the absorption near the edge is uncertain. Where that absorption is strong, the index is uncertain too, even at long wavelengths. In a magnet one shift for all transitions is crude, and those within an ion's own shell, which colour many such crystals, are missing. Its magnetic order, with its orbitals, has less symmetry than the given structure, and so adds to any difference between polarisations. Domains, or warmth, would average that part out.", "The order of its spins splits polarisations that the given structure makes alike, so the spread of the onsets is unsure, and the birefringence may owe something to that order.", "The remaining notes are on the crystal's structure and ground state.", "In its magnetic order, a distortion strains the crystal by up to 0.9% and shifts atoms by up to 0.03 Å, which is averaged out in the structure that is given.", "Without a U, the gap in r²SCAN of a compound with moments on an open d shell can be several times too narrow."]}, "run_times": {"this_property": ["HSE06 single point with band energies, 3 runs (30 atoms, 18 k-points, spin-polarised): from 1.7 min (bands at 5 k-points) to 2.6 min (bands at 11 k-points) on 16 vCPUs (Intel Xeon), summing to 6.7 min.", "PBEsol+U single point, 6 runs (30 atoms, 8 k-points, spin-polarised): 14 to 18 s each on 4 vCPUs (Intel Xeon), summing to 95 s.", "PBEsol+U search for the lowest filling of the orbitals (30 atoms, 8 k-points, spin-polarised, light settings): 42 s on 4 vCPUs (Intel Xeon).", "r²SCAN single point with independent-particle optics (30 atoms, 72 k-points, 237 bands, k·p interpolation between the k-points, spin-polarised): 1.8 min on 16 vCPUs (Intel Xeon).", "r²SCAN single point with independent-particle optics (30 atoms, 72 k-points, 1 k-point for the optics, 35 empty bands, spin-polarised): 1.8 min on 16 vCPUs (Intel Xeon).", "Together these used 2.9 vCPU-hours."]}}